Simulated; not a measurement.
{"formula": "RhPt5", "space_group": "Cmmm", "property": "magnetic ordering temperature, exchange couplings and magnons", "method": {"name": "r²SCAN linear response, with a classical Monte Carlo", "program": "The DFT code and UppASD 6.0.2"}, "notes": ["The spins are turned slightly, with all the electrons free to relax, and the energy is mapped on E = −Σ J e·e over pairs of unit vectors, so a positive J favours parallel spins.", "The Curie–Weiss temperature is much rougher than an ordering temperature, and can have the wrong sign where couplings compete.", "A coupling's neighbours are the number of such pairs that an atom of its first site has, on average.", "An element's sites are numbered as they come in the structure.", "The values leave out spin–orbit coupling.", "The remaining notes are on the crystal's structure and ground state.", "The magnetic orders were compared without spin–orbit coupling, which is strong on Rh, and can change which is lowest.", "r²SCAN can give a metal moments that are too large, or that the real one lacks, and can choose the wrong order."], "caution": "Some of these results are doubtful; see the notes after them.", "values": {"curie_temperature_K": 430, "mean_field_temperature_K": 603, "curie_weiss_temperature_K": 477, "model_keeps_the_order": true, "magnon_bandwidth_meV": 922, "mean_spins_with_what_they_induce_μB": {"Rh": 1.13, "Pt1": 0.5, "Pt2": 0.42, "Pt3": 0.45}, "chief_couplings": [{"pair": "Pt1–Pt2", "distance_Å": 2.75, "neighbours": 4, "J_meV": 13.5}, {"pair": "Rh–Pt2", "distance_Å": 2.76, "neighbours": 4, "J_meV": 17.9}, {"pair": "Rh–Pt3", "distance_Å": 2.77, "neighbours": 4, "J_meV": 16.4}, {"pair": "Pt1–Pt3", "distance_Å": 2.77, "neighbours": 4, "J_meV": 12.2}, {"pair": "Rh–Pt1", "distance_Å": 2.77, "neighbours": 4, "J_meV": 17.6}, {"pair": "Pt2–Pt3", "distance_Å": 2.77, "neighbours": 4, "J_meV": 9.0}, {"pair": "Pt2–Pt3", "distance_Å": 2.81, "neighbours": 2, "J_meV": 7.5}, {"pair": "Pt3–Pt3", "distance_Å": 2.8, "neighbours": 2, "J_meV": 11.4}]}, "structure": {"cell": {"a": 3.921, "b": 11.816, "c": 3.918}, "sites": [["Rh", "2a", 0, 0, 0], ["Pt", "2c", 0.5, 0, 0.5], ["Pt", "4i", 0, 0.3362, 0], ["Pt", "4j", 0, 0.1657, 0.5]], "relaxed_in": "r²SCAN", "starting_structure": "a calculated one from the Alexandria database"}, "ground_state": {"method": "r²SCAN", "program": "dft", "energy_above_hull_meV_per_atom": 3, "magnetic_order": "ferromagnetic"}, "notes_on_the_results": {"notes": ["In this calculation it is a metal.", "All of one atom's couplings add up to: Rh +184, Pt1 +168, Pt2 +132, Pt3 +154 meV. The model fades them out between 12 and 24 Å, and each sum is of the faded ones, though the chief couplings are given whole.", "In the model this order is stable against every small turn, so no spiral, canting or other order lies lower. But the DFT code, with all the couplings that its k-mesh gives and none faded out, warned that the order is unstable. So it is doubtful that the order holds, though the model keeps it.", "In one direction its order has next to no stiffness, since its layers or chains are hardly coupled or since couplings cancel, and a lone layer or chain of such spins never quite orders. So the Monte Carlo's figure is only an estimate: the temperature at which the order spreads across the finite sample that was simulated, or across one of its layers. Whether and where the real crystal orders would depend on its anisotropy and on quantum fluctuations, which are left out. Couplings that oppose this order cancel 40% of those that favour it. The Monte Carlo's figure is sensitive to errors in that share.", "The magnons are from linear spin-wave theory without anisotropy, and the long waves depend too much on distant couplings to be settled. The higher magnons would be broadened by the electrons' spin flips. The model holds these small moments at a fixed size, so its magnons may be far off.", "The response is on a k-mesh of 972 points, with a smearing of 0.1 eV.", "Moments this small change their size as they turn, which the model leaves out, so the temperatures may be wrong by a factor of two or more.", "A metal's distant couplings converge slowly. In our test on 142 metals of up to 16 atoms, by the force theorem, a k-mesh 1.5 times as fine, with the couplings faded out by 36 Å, changed the mean-field temperature by a median 1%. It changed those stiffnesses and magnon speeds that we would give as values by a median 3%, and one in ten by over 14%, and it reversed the order's stability against small turns in 9 of the metals."]}, "run_times": {"this_property": ["r²SCAN single point (6 atoms, 200 k-points, spin-polarised, light settings): 16 s on 4 vCPUs (Intel Xeon).", "r²SCAN single point with exchange couplings (6 atoms, 972 k-points, spin-polarised): 9.8 min on 8 vCPUs (Intel Xeon).", "UppASD, classical Heisenberg Monte Carlo temperature scan with the model's ground state and spin waves (6 spins and 11,440 couplings per cell, supercells of some thousands of spins): 27 min on 4 vCPUs (AMD EPYC).", "Together these used 3.1 vCPU-hours."]}}